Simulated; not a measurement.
{"formula": "Co5RhPt2", "space_group": "I4mm", "property": "Bader charges", "method": {"name": "r²SCAN, with Bader's analysis of the density", "program": "our DFT code", "known_error": "In our tests on over 100 crystals, our DFT code's and VASP's mean charges of an element differed by 0.01 e in the median, and by about 0.3 e at most, in perchlorates, where our DFT code's match a calculation with all the electrons."}, "notes": ["Sites are numbered by element in the order of the structure's list, and are given only where an element's atoms differ by 0.05 e or more.", "A Bader charge is not an oxidation state: in a salt it's usually smaller, and in an alloy it also counts how the atoms share the space.", "Our own script averages the atoms' charges, and gives any maximum of the density on a bond between two like atoms of a non-metal or metalloid to those atoms.", "Electrons between the atoms, as in an electride, count as an atom's unless the density has a maximum there.", "The values leave out spin–orbit coupling.", "The remaining notes are on the crystal's structure and ground state.", "r²SCAN puts the magnetic metals Cr, Fe and Co too low in energy beside many of their compounds, so one that has been made can seem unstable, most of all where that element is among its competing phases.", "The magnetic orders were compared without spin–orbit coupling, which is strong on Rh, and can change which is lowest.", "r²SCAN can give a metal moments that are too large, or that the real one lacks, and can choose the wrong order."], "values": {"mean_charges_e": {"Co": 0.39, "Rh": -0.29, "Pt": -0.82}, "charges_of_unlike_sites_e": {"Co1": 0.31, "Co2": 0.41}, "mean_basin_volumes_Å3": {"Co": 10.3, "Rh": 14.7, "Pt": 17.4}}, "structure": {"cell": {"a": 5.392, "c": 6.955}, "sites": [["Co", "2a", 0, 0, 0], ["Co", "8c", 0.2225, 0.2225, 0.2753], ["Rh", "2a", 0, 0, 0.567], ["Pt", "4b", 0, 0.5, 0.0251]], "relaxed_in": "r²SCAN", "starting_structure": "a calculated one from the Alexandria database"}, "ground_state": {"method": "r²SCAN", "program": "our DFT code", "energy_above_hull_meV_per_atom": 34, "magnetic_order": "ferromagnetic"}, "run_times": {"this_property": ["Our DFT code, r²SCAN single point with Bader charges (8 atoms, 10×10×10 k-mesh, spin-polarised): 2.6 min on 4 vCPUs (AMD EPYC)."]}}